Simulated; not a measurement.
{"formula": "TlCrOsO6", "space_group": "P312", "property": "orbital make-up of the electronic states", "method": {"name": "r²SCAN, with Löwdin's projections of the states", "program": "our DFT code", "known_error": "In our tests on 61 crystals, our DFT code and VASP agreed within 0.05 eV on a centre and 1 point on a share nine times in ten, but another choice of orbitals often changes a share by 10 to 60% of itself, and typically moves a centre by 0.1 eV, or by 0.3 for an early metal's d and 0.7 for a metal's p."}, "notes": ["Our DFT code projects the states on free atoms' orbitals, made orthogonal by Löwdin's method, and our own script averages over energy, so counts and shares are approximate.", "A shell's centre is the mean energy of the middle 80% of its filled states, over all its element's atoms, and its marks are the means around their 10% and 90% points. Its count includes its share of the bonds, so a formally empty shell has one too.", "What a shell has below the lowest energy that is counted, as in the 2s bands of N, O and F, is left out, so its count can be short.", "Energies are from the Fermi level, and states are counted down to −12 eV, or −17 for Tl 6s. A shell may have gaps between its marks, so its centre is a mean and needn't be a level. Weight in a distant band can pull a mark far out, and the centre too.", "Densities of states are of both spins, and are converged to about 5%, except beside narrow peaks and in dips. Those at the Fermi level are averaged over about 0.1 eV, so beside a steep edge they take in its tail.", "The rest of the states lies in shells that aren't named, such as most elements' outer s, or in no orbital, as between the atoms. Most metals' empty p shells aren't projected on, so their neighbours' counts and shares take in part of that weight.", "These states are calculated without spin–orbit coupling, which would split Os 5d and Tl 6p.", "The remaining notes are on the crystal's structure and ground state.", "A non-collinear magnetic order, of which none was calculated, may be lower.", "Without a U, r²SCAN can turn an insulating oxide or halide with moments into a metal.", "The magnetic orders were compared without spin–orbit coupling, which is strong on Os, and can change which is lowest.", "r²SCAN can give a metal moments that are too large, or that the real one lacks, and can choose the wrong order."], "caution": "The crystal's structure or ground state is in some doubt; see the notes after the results.", "values": {"filled_shells": {"Tl 6s": {"electrons_per_atom": 0.9, "centre_eV": -5.86, "lower_mark_eV": -8.2, "upper_mark_eV": -0.7}, "Tl 6p": {"electrons_per_atom": 0.6, "centre_eV": -4.94, "lower_mark_eV": -7.1, "upper_mark_eV": -1.7}, "Cr 3d": {"electrons_per_atom": 4.0, "centre_eV": -2.63, "lower_mark_eV": -6.2, "upper_mark_eV": -0.4}, "Os 5d": {"electrons_per_atom": 5.1, "centre_eV": -5.04, "lower_mark_eV": -7.4, "upper_mark_eV": -0.4}, "O 2p": {"electrons_per_atom": 4.8, "centre_eV": -4.15, "lower_mark_eV": -7.0, "upper_mark_eV": -1.9}}, "states_at_the_fermi_level_per_eV_per_atom": 0.33, "mean_states_per_eV_per_atom_in_ranges_from_the_fermi_level": {"−1.5 to 0 eV": 0.37, "−0.3 to 0 eV": 0.43, "0 to 0.3 eV": 0.3, "0 to 1.5 eV": 0.3}, "shares_at_the_fermi_level_percent": {"O 2p": 41, "Os 5d": 34, "Cr 3d": 17, "Tl 6s": 2, "Tl 6p": 2, "the rest": 3}, "states_at_the_fermi_level_per_eV_per_atom_of_its_element": {"Tl 6s": 0.072, "Tl 6p": 0.055, "Cr 3d": 0.51, "Os 5d": 0.99, "O 2p": 0.2}}, "structure": {"cell": {"a": 5.109, "c": 4.747}, "sites": [["Tl", "1a", 0, 0, 0], ["Cr", "1d", "1/3", "2/3", 0.5], ["Os", "1f", "2/3", "1/3", 0.5], ["O", "6l", 0.3723, 0.0028, 0.7212]], "relaxed_in": "r²SCAN", "starting_structure": "a calculated one from the Alexandria database"}, "ground_state": {"method": "r²SCAN", "program": "our DFT code", "energy_above_hull_meV_per_atom": 94, "magnetic_order": "antiferromagnetic"}, "notes_on_the_results": {"notes": ["Within 1.5 eV of the Fermi level the density of states, per eV and atom and averaged over about 0.1 eV, is highest (0.99) at −0.60 eV. It stays above half of that from −0.78 to −0.28 eV. Unaveraged, it is under 0.002, as in a gap or a very light band, from about −1.82 to −1.07 eV.", "The remaining notes are on the crystal's structure and ground state.", "In its magnetic order, a distortion strains the crystal by up to 0.5% and shifts atoms by up to 0.01 Å, which is averaged out in the structure that is given."]}, "run_times": {"this_property": ["Our DFT code, r²SCAN single point with density of states (18 atoms, 288 k-points, 1,500-point k-mesh for the density of states, spin-polarised): 2.5 min on 16 vCPUs (Intel Xeon)."]}}